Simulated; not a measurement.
{"material": "Mo₃Ge on ZnTe(001)", "family": "metallic compounds on III–V and II–VI semiconductors", "design": {"semiconductor": "ZnTe", "face": "(001)", "contact": "Mo3Ge"}, "name": "Mo₃Ge on ZnTe(001)", "semiconductor": "ZnTe", "semiconductor_face": "(001)", "contact": "Mo3Ge", "contact_structure": "A15", "contact_space_group": "Pm-3n", "spin": "none, so any magnetic order is left out", "terminating_element": null, "segregated_element": null, "method": "Periodic cells of alternating semiconductor and contact, each with two interfaces and its own orientation of the contact, which takes the strain. The learned potential PET-MAD chose each cell's endings and arrangement. Our DFT code then relaxed all but the semiconductor's middle in r²SCAN (PAW, 480 eV). A barrier joins r²SCAN's Fermi level to the bulk's HSE06 band edges through the electrostatic potential in that middle, with spin–orbit coupling in the valence edge. It and the interface energy are means of the cell's two interfaces. The interface energy is against the bulk semiconductor and the strained contact, whose strain energy is the learned potential's, at the chemical potentials given, which are in the middle of any range that is left free, and against the pure element for any added atoms. That with no reservoir has each cell at the potentials that favour it least, of those that the two crystals allow. A relaxation has settled once its forces are under 0.12 eV/Å and the next step promises under 0.03 eV, or once they are under 0.35 eV/Å and two steps have gained under 0.03 eV.", "check_against_measurements": {"summary": "This method failed its comparison with measurements on such contacts. Against 47 published barriers of cleanly laid contacts on III–V crystals, nearly all pure metals and two on an antimony-covered face, it was 0.30 eV off (root mean square), and 0.19 eV too low on average. The difference between two contacts on one crystal was 0.22 eV off, which is worse than the 0.17 eV of predicting none, though the difference between two semiconductors under one metal did beat that. These compounds, the ordered alloys and interface energies are unchecked. So these values are this method's, and aren't known to be a real contact's.", "properties": {}}, "notes": ["with one cell, the barrier is that of the arrangement found, and another search could give a different one", "every interface is clean and at 0 K; the search lets the outer 3 to 4 Å of each crystal mix, which for a reactive metal can take up most or all of the contact, as that may be only 11 Å thick", "the search is short and can miss the lowest arrangement, and the barriers have no image lowering or band bending", "the k-mesh is shifted to leave out the zone's centre, so states at a band's very edge aren't sampled; a negative barrier means that the Fermi level lies in the band, and its size is rough", "VASP supplied the band edges' small steps from the k-mesh to the true extrema, and the spin–orbit shift", "the comparison with measurements above has no II–VI crystal; in a separate one, electron barriers on ZnS, ZnTe and CdTe were nearly 0.4 eV too low"], "caution": "Some of these results are doubtful; see the notes after them.", "electron_barrier_eV": 1.08, "hole_barrier_eV": 0.88, "hse06_band_gap_eV": 1.96, "interface_energy_J_per_m2": 1.72, "interface_energy_with_no_reservoir_J_per_m2": 2.0, "values_are": "means over the cells", "cells_without_a_result": 0, "barrier_standard_error_eV": 0.39, "barrier_standard_error_is": "from the difference between a cell's two interfaces", "chemical_potentials_against_the_elements_eV": {"Zn": -0.57, "Te": -0.57, "Mo": -0.11, "Ge": -0.32}, "cells": [{"contact_face": "(100)", "contact_strains_percent": [-2.0, -2.0], "area_angstrom2": 93.5, "formula": "Ge24Mo68Te45Zn40", "electron_barrier_eV": 1.08, "hole_barrier_eV": 0.88, "interface_energy_J_per_m2": 1.72, "rough_electron_barriers_at_the_semiconductors_upper_and_lower_faces_from_the_field_in_its_middle_eV": [1.47, 0.68], "k_mesh": [4, 4, 1], "largest_force_eV_per_angstrom": 0.101, "relaxation_settled": true, "thickest_mixed_layer_angstrom": 0.0, "contact_atoms": 92, "contact_atoms_over_3.6_angstrom_from_the_semiconductors": 66, "structure_from_the_learned_potential": {"lattice_angstrom": [[4.324, 8.647, 0.0], [-8.647, 4.324, 0.0], [-1.388, 3.526, 41.98]], "species": ["Mo", "Mo", "Mo", "Mo", "Mo", "Mo", "Ge", "Ge", "Mo", "Mo", "Ge", "Ge", "Mo", "Mo", "Mo", "Mo", "Mo", "Mo", "Mo", "Ge", "Ge", "Mo", "Ge", "Mo", "Ge", "Mo", "Te", "Te", "Te", "Te", "Te", "Zn", "Zn", "Zn", "Zn", "Zn", "Te", "Te", "Te", "Te", "Te", "Zn", "Zn", "Zn", "Zn", "Zn", "Te", "Te", "Te", "Te", "Te", "Zn", "Zn", "Zn", "Zn", "Zn", "Te", "Te", "Te", "Te", "Te", "Zn", "Zn", "Zn", "Zn", "Zn", "Te", "Te", "Te", "Te", "Te", "Zn", "Zn", "Zn", "Zn", "Zn", "Te", "Te", "Te", "Te", "Te", "Zn", "Zn", "Zn", "Zn", "Zn", "Te", "Te", "Te", "Te", "Te", "Zn", "Zn", "Zn", "Zn", "Zn", "Te", "Te", "Te", "Te", "Te", "Zn", "Zn", "Zn", "Zn", "Te", "Te", "Te", "Te", "Te", "Zn", "Mo", "Mo", "Ge", "Ge", "Ge", "Ge", "Mo", "Mo", "Mo", "Mo", "Mo", "Mo", "Mo", "Mo", "Mo", "Mo", "Mo", "Mo", "Mo", "Mo", "Mo", "Mo", "Mo", "Mo", "Mo", "Mo", "Ge", "Ge", "Ge", "Ge", "Mo", "Mo", "Mo", "Mo", "Mo", "Mo", "Mo", "Mo", "Mo", "Mo", "Mo", "Mo", "Ge", "Ge", "Ge", "Ge", "Mo", "Mo", "Mo", "Mo", "Mo", "Mo", "Mo", "Mo", "Mo", "Mo", "Mo", "Mo", "Ge", "Ge", "Ge", "Ge", "Mo", "Mo", "Mo", "Mo"], "cartesian_positions_angstrom": [[-5.619, 4.443, -17.75], [-1.291, 2.227, -17.75], [-7.769, 5.503, -17.744], [-5.629, 9.825, -17.718], [0.849, 6.576, -17.713], [-3.476, 3.32, -17.712], [-1.306, 4.892, -17.676], [-3.485, 11.426, -17.697], [-1.29, 7.655, -17.678], [-3.466, 8.735, -17.648], [0.838, 9.267, -17.618], [-5.605, 7.146, -17.604], [-3.375, 6.025, -16.323], [-1.32, 10.411, -16.328], [2.994, 8.268, -16.312], [0.896, 3.92, -16.276], [-2.814, 2.087, -15.46], [-7.324, 3.732, -15.384], [-0.779, 5.902, -15.349], [1.941, 6.105, -15.328], [-4.664, 3.938, -15.312], [-6.08, 6.047, -15.312], [-0.062, 1.611, -15.308], [-4.852, 8.544, -15.27], [-2.274, 8.18, -15.255], [0.331, 8.317, -15.108], [-1.1, 3.57, -13.816], [-4.158, 10.677, -13.366], [0.106, 10.311, -13.064], [-4.562, 6.68, -13.068], [0.012, 6.734, -12.821], [-2.18, 10.626, -11.632], [2.426, 6.508, -11.64], [-2.311, 6.556, -11.514], [-2.337, 2.181, -11.336], [-6.16, 6.514, -11.076], [-6.488, 4.195, -10.026], [2.29, 8.615, -9.974], [-2.208, 4.388, -9.966], [2.134, 4.448, -9.922], [-2.206, 8.646, -9.906], [0.051, 8.636, -8.442], [-4.357, 4.296, -8.381], [-0.045, 4.363, -8.377], [-8.588, 4.32, -8.368], [-4.351, 8.664, -8.346], [0.003, 10.783, -6.894], [-4.331, 6.479, -6.897], [-4.321, 10.818, -6.872], [0.004, 2.176, -6.904], [-0.002, 6.513, -6.882], [2.162, 6.486, -5.35], [-2.162, 2.162, -5.35], [-2.162, 6.486, -5.35], [-2.162, 10.809, -5.35], [-6.486, 6.486, -5.35], [2.162, 8.647, -3.822], [-2.162, 4.324, -3.822], [-2.162, 8.647, -3.822], [-6.486, 4.324, -3.822], [-6.486, 8.647, -3.822], [-4.324, 8.647, -2.293], [0.0, 0.0, -2.293], [0.0, 4.324, -2.293], [0.0, 8.647, -2.293], [-4.324, 4.324, -2.293], [-4.324, 10.809, -0.764], [0.0, 2.162, -0.764], [0.0, 6.486, -0.764], [0.0, 10.809, -0.764], [-4.324, 6.486, -0.764], [-2.162, 6.486, 0.764], [-2.162, 10.809, 0.764], [-6.486, 6.486, 0.764], [2.162, 6.486, 0.764], [-2.162, 2.162, 0.764], [-2.162, 8.647, 2.293], [-6.486, 4.324, 2.293], [-6.486, 8.647, 2.293], [2.162, 8.647, 2.293], [-2.162, 4.324, 2.293], [0.0, 4.324, 3.822], [0.0, 8.647, 3.822], [-4.324, 4.324, 3.822], [-4.324, 8.647, 3.822], [-8.647, 4.324, 3.822], [0.0, 6.486, 5.35], [0.0, 10.809, 5.35], [-4.324, 6.486, 5.35], [-4.324, 10.809, 5.35], [0.0, 2.162, 5.35], [-6.453, 6.473, 6.943], [2.153, 6.293, 6.8], [-2.164, 2.17, 6.802], [-2.174, 6.617, 6.869], [-2.156, 10.789, 6.956], [2.21, 8.552, 8.235], [-6.292, 8.641, 8.478], [-2.271, 4.336, 8.297], [-6.291, 4.299, 8.543], [-2.377, 8.644, 8.553], [0.028, 3.95, 9.387], [-0.025, 8.751, 9.44], [-8.615, 4.439, 9.687], [-3.816, 3.849, 10.578], [-0.401, 2.183, 11.246], [-5.403, 7.171, 11.748], [-3.74, 11.484, 11.832], [0.414, 9.489, 11.972], [-1.562, 5.527, 12.012], [-5.199, 9.492, 12.894], [-2.628, 3.112, 12.856], [-7.076, 5.358, 13.062], [-4.826, 4.185, 13.939], [-0.572, 2.016, 14.252], [1.612, 6.334, 14.349], [-2.655, 8.503, 14.372], [-4.815, 6.886, 14.431], [3.778, 7.95, 14.411], [1.652, 8.998, 14.422], [-2.655, 11.217, 14.427], [1.617, 3.622, 14.422], [-0.491, 4.707, 14.439], [-0.551, 10.146, 14.44], [-2.703, 5.814, 14.473], [-0.519, 7.417, 15.46], [-4.83, 9.581, 15.511], [-2.714, 3.114, 15.528], [-6.994, 5.253, 15.551], [-5.385, 3.119, 16.811], [-1.05, 0.934, 16.809], [-3.21, 7.424, 16.873], [1.117, 5.258, 16.84], [-2.142, 9.581, 16.858], [2.184, 7.406, 16.84], [-4.32, 5.248, 16.812], [0.037, 3.076, 16.813], [-3.767, 11.737, 16.85], [0.561, 9.576, 16.84], [-5.911, 7.427, 16.857], [-1.591, 5.253, 16.855], [-4.84, 9.581, 18.066], [-0.514, 7.416, 18.018], [-7.004, 5.253, 18.1], [-2.686, 3.091, 18.061], [-2.677, 11.199, 19.332], [1.644, 9.032, 19.32], [-4.837, 6.876, 19.327], [-0.513, 4.715, 19.319], [3.799, 7.958, 19.329], [-0.524, 10.122, 19.322], [1.64, 3.637, 19.326], [-2.685, 5.799, 19.319], [-2.67, 8.498, 19.342], [1.642, 6.337, 19.337], [-4.836, 4.174, 19.326], [-0.523, 2.016, 19.318], [-4.838, 9.582, 20.576], [-0.514, 7.415, 20.574], [-7.009, 5.248, 20.568], [-2.681, 3.084, 20.565], [-5.383, 3.09, 21.82], [-1.061, 0.924, 21.81], [-3.22, 7.411, 21.812], [1.107, 5.252, 21.824], [-2.139, 9.575, 21.836], [2.186, 7.41, 21.841], [-4.304, 5.249, 21.83], [0.019, 3.086, 21.817], [-3.76, 11.742, 21.828], [0.562, 9.575, 21.798], [-5.916, 7.413, 21.79], [-1.599, 5.251, 21.782], [-4.844, 9.584, 23.141], [-0.502, 7.408, 23.137], [-6.999, 5.253, 23.141], [-2.702, 3.095, 23.136]]}, "structure_relaxed_in_r2scan": {"lattice_angstrom": [[4.324, 8.647, 0.0], [-8.647, 4.324, 0.0], [-1.358, 3.566, 42.074]], "species": ["Mo", "Mo", "Mo", "Mo", "Mo", "Mo", "Ge", "Ge", "Mo", "Mo", "Ge", "Ge", "Mo", "Mo", "Mo", "Mo", "Mo", "Mo", "Mo", "Ge", "Ge", "Mo", "Ge", "Mo", "Ge", "Mo", "Te", "Te", "Te", "Te", "Te", "Zn", "Zn", "Zn", "Zn", "Zn", "Te", "Te", "Te", "Te", "Te", "Zn", "Zn", "Zn", "Zn", "Zn", "Te", "Te", "Te", "Te", "Te", "Zn", "Zn", "Zn", "Zn", "Zn", "Te", "Te", "Te", "Te", "Te", "Zn", "Zn", "Zn", "Zn", "Zn", "Te", "Te", "Te", "Te", "Te", "Zn", "Zn", "Zn", "Zn", "Zn", "Te", "Te", "Te", "Te", "Te", "Zn", "Zn", "Zn", "Zn", "Zn", "Te", "Te", "Te", "Te", "Te", "Zn", "Zn", "Zn", "Zn", "Zn", "Te", "Te", "Te", "Te", "Te", "Zn", "Zn", "Zn", "Zn", "Te", "Te", "Te", "Te", "Te", "Zn", "Mo", "Mo", "Ge", "Ge", "Ge", "Ge", "Mo", "Mo", "Mo", "Mo", "Mo", "Mo", "Mo", "Mo", "Mo", "Mo", "Mo", "Mo", "Mo", "Mo", "Mo", "Mo", "Mo", "Mo", "Mo", "Mo", "Ge", "Ge", "Ge", "Ge", "Mo", "Mo", "Mo", "Mo", "Mo", "Mo", "Mo", "Mo", "Mo", "Mo", "Mo", "Mo", "Ge", "Ge", "Ge", "Ge", "Mo", "Mo", "Mo", "Mo", "Mo", "Mo", "Mo", "Mo", "Mo", "Mo", "Mo", "Mo", "Ge", "Ge", "Ge", "Ge", "Mo", "Mo", "Mo", "Mo"], "cartesian_positions_angstrom": [[-5.621, 4.405, -17.784], [-1.306, 2.22, -17.76], [-7.789, 5.474, -17.774], [-5.624, 9.79, -17.729], [0.846, 6.549, -17.731], [-3.471, 3.314, -17.779], [-1.3, 4.876, -17.692], [-3.503, 11.397, -17.715], [-1.301, 7.634, -17.726], [-3.471, 8.716, -17.718], [0.835, 9.243, -17.67], [-5.623, 7.104, -17.647], [-3.388, 6.017, -16.381], [-1.294, 10.397, -16.4], [2.992, 8.25, -16.371], [0.905, 3.878, -16.309], [-2.781, 2.109, -15.504], [-7.298, 3.737, -15.444], [-0.763, 5.954, -15.385], [1.942, 6.086, -15.316], [-4.638, 3.903, -15.307], [-6.065, 6.011, -15.321], [-0.068, 1.567, -15.289], [-4.83, 8.587, -15.329], [-2.283, 8.178, -15.269], [0.34, 8.316, -15.142], [-1.055, 3.657, -13.929], [-4.103, 10.721, -13.374], [0.208, 10.361, -13.037], [-4.658, 6.798, -13.039], [-0.012, 6.766, -12.823], [-2.106, 10.615, -11.708], [2.426, 6.525, -11.731], [-2.37, 6.572, -11.614], [-2.439, 2.099, -11.149], [-6.193, 6.526, -11.043], [-6.493, 4.183, -10.031], [2.279, 8.528, -9.905], [-2.204, 4.4, -9.99], [2.123, 4.484, -9.919], [-2.207, 8.638, -9.933], [0.01, 8.614, -8.453], [-4.359, 4.307, -8.422], [-0.05, 4.369, -8.402], [-8.564, 4.305, -8.363], [-4.352, 8.672, -8.384], [0.006, 10.786, -6.913], [-4.337, 6.477, -6.9], [-4.315, 10.807, -6.847], [0.008, 2.18, -6.911], [-0.01, 6.502, -6.87], [2.162, 6.486, -5.35], [-2.162, 2.162, -5.35], [-2.162, 6.486, -5.35], [-2.162, 10.809, -5.35], [-6.486, 6.486, -5.35], [2.162, 8.647, -3.822], [-2.162, 4.324, -3.822], [-2.162, 8.647, -3.822], [-6.486, 4.324, -3.822], [-6.486, 8.647, -3.822], [-4.324, 8.647, -2.293], [0.0, 0.0, -2.293], [0.0, 4.324, -2.293], [0.0, 8.647, -2.293], [-4.324, 4.324, -2.293], [-4.324, 10.809, -0.764], [0.0, 2.162, -0.764], [0.0, 6.486, -0.764], [0.0, 10.809, -0.764], [-4.324, 6.486, -0.764], [-2.162, 6.486, 0.764], [-2.162, 10.809, 0.764], [-6.486, 6.486, 0.764], [2.162, 6.486, 0.764], [-2.162, 2.162, 0.764], [-2.162, 8.647, 2.293], [-6.486, 4.324, 2.293], [-6.486, 8.647, 2.293], [2.162, 8.647, 2.293], [-2.162, 4.324, 2.293], [0.0, 4.324, 3.822], [0.0, 8.647, 3.822], [-4.324, 4.324, 3.822], [-4.324, 8.647, 3.822], [-8.647, 4.324, 3.822], [0.0, 6.486, 5.35], [0.0, 10.809, 5.35], [-4.324, 6.486, 5.35], [-4.324, 10.809, 5.35], [0.0, 2.162, 5.35], [-6.467, 6.473, 6.952], [2.145, 6.287, 6.792], [-2.168, 2.177, 6.819], [-2.163, 6.63, 6.897], [-2.163, 10.808, 6.975], [2.184, 8.544, 8.221], [-6.3, 8.652, 8.45], [-2.281, 4.332, 8.346], [-6.295, 4.324, 8.536], [-2.369, 8.663, 8.561], [0.043, 3.971, 9.417], [-0.03, 8.786, 9.471], [-8.631, 4.5, 9.645], [-3.666, 3.932, 10.682], [-0.382, 2.179, 11.261], [-5.493, 7.224, 11.825], [-3.7, 11.536, 11.856], [0.426, 9.537, 11.998], [-1.546, 5.557, 12.046], [-4.916, 9.513, 12.96], [-2.6, 3.129, 12.974], [-7.071, 5.345, 13.143], [-4.796, 4.199, 14.057], [-0.522, 2.036, 14.329], [1.635, 6.373, 14.414], [-2.618, 8.516, 14.468], [-4.748, 6.89, 14.457], [3.781, 7.965, 14.409], [1.71, 9.018, 14.419], [-2.614, 11.209, 14.451], [1.659, 3.689, 14.392], [-0.416, 4.713, 14.438], [-0.531, 10.169, 14.46], [-2.67, 5.845, 14.496], [-0.485, 7.442, 15.51], [-4.817, 9.601, 15.569], [-2.67, 3.13, 15.575], [-6.964, 5.278, 15.596], [-5.35, 3.144, 16.85], [-1.025, 0.96, 16.856], [-3.193, 7.435, 16.917], [1.132, 5.263, 16.887], [-2.108, 9.625, 16.904], [2.218, 7.452, 16.886], [-4.287, 5.264, 16.857], [0.054, 3.101, 16.857], [-3.741, 11.764, 16.868], [0.588, 9.599, 16.866], [-5.893, 7.446, 16.87], [-1.561, 5.281, 16.88], [-4.811, 9.604, 18.087], [-0.49, 7.447, 18.05], [-6.972, 5.277, 18.132], [-2.657, 3.116, 18.11], [-2.649, 11.226, 19.377], [1.671, 9.057, 19.372], [-4.815, 6.89, 19.374], [-0.491, 4.738, 19.373], [3.828, 7.981, 19.373], [-0.492, 10.144, 19.38], [1.668, 3.654, 19.372], [-2.655, 5.816, 19.376], [-2.652, 8.522, 19.367], [1.668, 6.355, 19.35], [-4.813, 4.194, 19.367], [-0.497, 2.037, 19.361], [-4.812, 9.611, 20.635], [-0.483, 7.448, 20.616], [-6.986, 5.275, 20.612], [-2.654, 3.116, 20.613], [-5.361, 3.113, 21.873], [-1.039, 0.945, 21.869], [-3.195, 7.438, 21.852], [1.13, 5.285, 21.864], [-2.116, 9.598, 21.875], [2.208, 7.431, 21.868], [-4.282, 5.272, 21.863], [0.04, 3.112, 21.86], [-3.732, 11.768, 21.869], [0.59, 9.605, 21.873], [-5.899, 7.444, 21.837], [-1.572, 5.287, 21.851], [-4.822, 9.607, 23.175], [-0.476, 7.428, 23.174], [-6.981, 5.272, 23.17], [-2.668, 3.123, 23.173]]}}], "notes_on_the_results": {"notes": ["in cell 1 the two interfaces together are rich in the semiconductor's anions, as the search could choose among a face's endings and add atoms; a real contact with fewer to draw on could have another barrier", "the search could add or remove atoms at the chemical potentials given, as if from a reservoir, and the interface energy includes what that gained; had the two crystals been their only source, with pure elements left over, the same cells would give 2.00 J/m², or less if those elements reacted in turn", "the calculated gap is 0.2 to 0.4 eV narrower than the measured one"]}, "run_times": ["structure search with the learned potential PET-MAD (177 atoms): 1,315 s on 16 vCPUs (AMD EPYC).", "r²SCAN relaxation in our DFT code (177 atoms): 314 s on 60 vCPUs (AMD EPYC).", "r²SCAN single point in our DFT code (177 atoms): 848 s on 60 vCPUs (AMD EPYC)."]}